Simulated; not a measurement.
{"formula": "C10H20N2O6", "space_group": "P2_1/c", "property": "electric field gradients and quadrupole couplings", "method": {"name": "r²SCAN+rVV10", "program": "dft", "known_error": "In our tests on 74 crystals, 83 quadrupole couplings of various elements lay typically 10% from the measured ones, and within 25% four times in five, though small ones can be far off."}, "notes": ["The gradients are for atoms at rest. Vzz is the tensor's principal value of largest size. A coupling is the size of eQVzz/h, for the isotope's tabulated quadrupole moment Q (Stone, IAEA, INDC(NDS)-0833, 2021). A site's number counts its element's sites in the structure's order.", "Our tests had no ²H, and no ¹⁴N in a molecule. Where water or a CH₃, NH₃ or NH₄ group turns, a measured coupling is an average, and can be far smaller.", "The remaining notes are on the crystal's structure and ground state.", "In a crystal of molecules, the gap in r²SCAN+rVV10 was typically 35 to 45% narrower than by G₀W₀ in our tests."], "caution": "Some of these results are doubtful; see the notes after them.", "structure": {"cell": {"a": 9.621, "b": 6.396, "c": 10.632, "beta": 101.9}, "sites": [["C", "4e", 0.0497, 0.0826, 0.4777], ["C", "4e", 0.1869, 0.6218, 0.3988], ["C", "4e", 0.2899, 0.7162, 0.8683], ["C", "4e", 0.339, 0.1477, 0.8344], ["C", "4e", 0.4362, 0.5251, 0.3075], ["H", "4e", 0.0783, 0.6803, 0.3768], ["H", "4e", 0.1232, 0.1835, 0.8404], ["H", "4e", 0.1541, 0.0299, 0.7218], ["H", "4e", 0.2143, 0.5729, 0.4994], ["H", "4e", 0.2542, 0.6645, 0.768], ["H", "4e", 0.2939, 0.5815, 0.9317], ["H", "4e", 0.3366, 0.2251, 0.266], ["H", "4e", 0.3721, 0.2054, 0.9326], ["H", "4e", 0.4073, 0.5702, 0.2054], ["H", "4e", 0.454, 0.5293, 0.6716], ["O", "4e", 0.0123, 0.1434, 0.3626], ["O", "4e", 0.1573, 0.1414, 0.5565], ["O", "4e", 0.4305, 0.7025, 0.387], ["N", "4e", 0.1927, 0.0654, 0.8183]], "relaxed_in": "r²SCAN+rVV10", "starting_structure": "a measured one from the Crystallography Open Database"}, "values": {"sites": {"C1": {"Vzz_1e21_V_per_m2": 3.76, "asymmetry": 0.24}, "C2": {"Vzz_1e21_V_per_m2": 3.2, "asymmetry": 0.25}, "C3": {"Vzz_1e21_V_per_m2": 3.73, "asymmetry": 0.34}, "C4": {"Vzz_1e21_V_per_m2": 3.24, "asymmetry": 0.29}, "C5": {"Vzz_1e21_V_per_m2": 3.58, "asymmetry": 0.21}, "H1": {"Vzz_1e21_V_per_m2": 2.71, "asymmetry": 0.07, "isotope": "2H", "quadrupole_coupling_size_MHz": 0.187, "highest_NQR_line_MHz": 0.143}, "H2": {"Vzz_1e21_V_per_m2": 1.66, "asymmetry": 0.06, "isotope": "2H", "quadrupole_coupling_size_MHz": 0.115, "highest_NQR_line_MHz": 0.088}, "H3": {"Vzz_1e21_V_per_m2": 2.48, "asymmetry": 0.05, "isotope": "2H", "quadrupole_coupling_size_MHz": 0.171, "highest_NQR_line_MHz": 0.131}, "H4": {"Vzz_1e21_V_per_m2": 2.7, "asymmetry": 0.05, "isotope": "2H", "quadrupole_coupling_size_MHz": 0.187, "highest_NQR_line_MHz": 0.142}, "H5": {"Vzz_1e21_V_per_m2": 2.57, "asymmetry": 0.06, "isotope": "2H", "quadrupole_coupling_size_MHz": 0.177, "highest_NQR_line_MHz": 0.136}, "H6": {"Vzz_1e21_V_per_m2": 2.66, "asymmetry": 0.06, "isotope": "2H", "quadrupole_coupling_size_MHz": 0.184, "highest_NQR_line_MHz": 0.141}, "H7": {"Vzz_1e21_V_per_m2": 2.77, "asymmetry": 0.06, "isotope": "2H", "quadrupole_coupling_size_MHz": 0.191, "highest_NQR_line_MHz": 0.147}, "H8": {"Vzz_1e21_V_per_m2": 2.62, "asymmetry": 0.05, "isotope": "2H", "quadrupole_coupling_size_MHz": 0.181, "highest_NQR_line_MHz": 0.138}, "H9": {"Vzz_1e21_V_per_m2": 2.57, "asymmetry": 0.06, "isotope": "2H", "quadrupole_coupling_size_MHz": 0.178, "highest_NQR_line_MHz": 0.136}, "H10": {"Vzz_1e21_V_per_m2": 2.76, "asymmetry": 0.06, "isotope": "2H", "quadrupole_coupling_size_MHz": 0.19, "highest_NQR_line_MHz": 0.146}, "O1": {"Vzz_1e21_V_per_m2": -11.6, "asymmetry": 0.55, "isotope": "17O", "quadrupole_coupling_size_MHz": 7.18, "highest_NQR_line_MHz": 2.05}, "O2": {"Vzz_1e21_V_per_m2": -13.5, "asymmetry": 0.29, "isotope": "17O", "quadrupole_coupling_size_MHz": 8.36, "highest_NQR_line_MHz": 2.47}, "O3": {"Vzz_1e21_V_per_m2": -18.8, "asymmetry": 0.89, "isotope": "17O", "quadrupole_coupling_size_MHz": 11.6, "highest_NQR_line_MHz": 3.14}, "N": {"Vzz_1e21_V_per_m2": -3.68, "asymmetry": 0.81, "Vzz_axis": "at 46° to the line to its nearest atom, an H", "isotope": "14N", "quadrupole_coupling_size_MHz": 1.82, "highest_NQR_line_MHz": 1.73}}}, "ground_state": {"method": "r²SCAN+rVV10", "program": "dft", "energy_above_hull_meV_per_atom": 166, "magnetic_order": "none"}, "notes_on_the_results": {"notes": ["By Löwdin's projections, N's p orbital along the axis of Vzz holds 1.45 electrons, and the two across it 1.26 each on average. These counts move charge from anions to cations, so they compare only between sites with like neighbours, and to about 0.03 electron. In our tests an imbalance of under 0.2 electron followed the gradient poorly.", "Where the asymmetry is near 1, Vzz's sign and axis say little."]}, "run_times": {"this_property": ["r²SCAN+rVV10 single point with electric field gradients (76 atoms, 60 k-points): 15 s on 16 vCPUs (AMD EPYC).", "r²SCAN+rVV10 single point (76 atoms, 60 k-points): 22 s on 16 vCPUs (AMD EPYC).", "Together these used 9.9 vCPU-minutes."]}}